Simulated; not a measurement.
{"formula": "Sr2Cu2TeSF2", "space_group": "P4mm", "property": "band gap", "method": {"name": "HSE06, without phonons or spin–orbit coupling, but for the values that name the coupling", "program": "dft", "known_error": "In our tests on 80 compounds of Cu or Ag, HSE06 missed the measured gap by 0.35 eV on average, and was usually too narrow."}, "notes": ["The change that spin–orbit coupling makes to the gap is from HSE06 made self-consistent with it."], "structure": {"cell": {"a": 4.077, "c": 9.024}, "sites": [["Sr", "1a", 0, 0, 0], ["Sr", "1b", 0.5, 0.5, 0.3121], ["Cu", "2c", 0.5, 0, 0.6976], ["Te", "1a", 0, 0, 0.5072], ["S", "1b", 0.5, 0.5, 0.8406], ["F", "2c", 0.5, 0, 0.1573]], "relaxed_in": "r²SCAN", "starting_structure": "a calculated one from the Open Quantum Materials Database"}, "values": {"band_gap_eV": 2.27, "gap_type": "direct", "valence_top_at": "Γ", "conduction_bottom_at": "Γ", "least_direct_gap_eV": 2.27, "band_gap_with_spin_orbit_eV": 2.11, "least_direct_gap_with_spin_orbit_eV": 2.11}, "ground_state": {"method": "r²SCAN", "program": "dft", "energy_above_hull_meV_per_atom": 39, "band_gap_eV": 1.67, "band_gap_with_spin_orbit_eV": 1.56, "magnetic_order": "none"}, "run_times": {"this_property": ["HSE06 single point with band energies (8 atoms, 64 k-points, bands at 1 k-point): 14 s on 16 vCPUs (AMD EPYC).", "HSE06 single point (8 atoms, 32 k-points): 9 s on 16 vCPUs (AMD EPYC).", "HSE06+SOC single point (8 atoms, 32 k-points): 41 s on 16 vCPUs (AMD EPYC).", "Together these used 17 vCPU-minutes."]}}